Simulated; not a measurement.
{"formula": "BaAu2GeSe2S2", "space_group": "C2", "property": "second-order optical susceptibility", "method": {"name": "r²SCAN perturbation theory to third order, for the electrons at low frequency with the ions held, on the structure from r²SCAN+rVV10", "program": "The DFT code, with our own scripts for the figures over directions", "known_error": "In our tests on CdTe, ZnGeP₂, GaAs and ZnO, whose gaps in r²SCAN are under 1.5 eV, the largest entries were 1.2, 1.2, 1.35 and 3.2 times those measured with infrared light (ZnO's by Zu et al., arXiv:2304.14532), and a smaller entry was far rougher."}, "notes": ["The response has local fields but no excitons, and keeps r²SCAN's own gap, which is about 1.0 eV on its k-mesh, though a mesh can miss the band edges.", "d is half of χ⁽²⁾, in Voigt's notation with x along a, y along b and z normal to both. Symmetry, and Kleinman's at low frequency, gives the entries that aren't listed, and all change sign in the inverted crystal.", "A powder's d is Kurtz and Perry's root mean square over orientations, which ignores phase matching. The largest d is a size, without its sign.", "The values leave out spin–orbit coupling."], "caution": "The crystal's structure or ground state is in some doubt; see the notes after the results.", "structure": {"cell": {"a": 10.112, "b": 8.171, "c": 6.518, "beta": 129.05}, "sites": [["Ba", "2a", 0, 0, 0], ["Au", "2b", 0, 0.325, 0.5], ["Au", "2b", 0, 0.6818, 0.5], ["Ge", "2a", 0, 0.4899, 0], ["Se", "4c", 0.1812, 0.6623, 0.3743], ["S", "4c", 0.164, 0.3319, 0.96]], "relaxed_in": "r²SCAN+rVV10", "starting_structure": "a calculated one from the Open Quantum Materials Database"}, "values": {"powder_d_pm_per_V": 21.4, "largest_d_with_pump_and_harmonic_polarised_alike_pm_per_V": 30.9, "light_polarised_for_that_d": "at θ = 73° from z and φ = 137° from x", "d_pm_per_V": {"d14": 17.6, "d23": 17.2, "d16": -16.4, "d22": -14.5}, "refractive_indices_for_light_polarised": {"along b": 2.466, "at θ = 40° from z and φ = 0° from x": 2.575, "at θ = 50° from z and φ = 180° from x": 2.766}, "miller_ratio_pm_per_V": 0.111}, "ground_state": {"method": "r²SCAN+rVV10", "program": "dft", "energy_above_hull_meV_per_atom": 30, "magnetic_order": "none"}, "notes_on_the_results": {"notes": ["Miller's ratio is the powder's d over the cube of the mean linear susceptibility. The run bounds its own numerical error at 0.13 pm/V in an entry of d.", "The remaining notes are on the crystal's structure and ground state.", "At its size, the gap in r²SCAN+rVV10 is typically 20 to 40% too narrow, by our tests, and can be under half the real one."]}, "run_times": {"this_property": ["r²SCAN DFPT Raman tensors and χ⁽²⁾ with their ground state (8 atoms, 4×4×4 k-mesh, 7×7×7 k-mesh for the density and further k-points of its own for the field's response): 9.8 min on 16 vCPUs (Intel Xeon)."]}}